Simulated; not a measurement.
{"formula": "KCuAuBr6", "space_group": "P1", "property": "effective masses", "method": {"name": "r²SCAN+rVV10 without spin–orbit coupling or phonons, as the bare bands' conductivity masses, averaged over each edge's carriers at 300 K", "program": "The DFT code and BoltzTraP2 26.3.1"}, "notes": ["A carrier's mass is the harmonic mean over directions.", "The distance to the next band is the least at one k-point, among the states within 0.1 eV of the edge.", "Spin–orbit coupling on its heavy atoms can change the masses markedly.", "The moments are held in their order, which a real crystal may have lost at 300 K. Another order, even of nearly the same energy, can halve or double a heavy mass.", "Values are capped at 50 mₑ. A heavier mass is only rough, and the interpolation's noise can make it far too light.", "The remaining notes are on the crystal's structure and ground state.", "r²SCAN binds monovalent Cu in halides too weakly against divalent Cu and the metal, by 0.3 to 0.5 eV for each Cu atom in our tests against measurement. So it makes the real CuCl, CuBr and CuI unstable, and halides with less Cu too stable.", "Without a U, the gap in r²SCAN+rVV10 of a compound with moments on an open d shell can be several times too narrow.", "r²SCAN+rVV10 can choose the wrong magnetic order, or give one to a crystal that really has none."], "caution": "Some of these results are doubtful; see the notes after them.", "values": {"electron_mass_mₑ": 5.3, "electron_masses_by_direction_mₑ": {"at 18° from [10−1]": 2.7, "at 28° from [111]": 5.0, "at 22° from [1−11]": "over 50"}, "electron_density_of_states_mass_mₑ": 7.2, "effective_density_of_conduction_states_at_300_K_per_cm3": 4.9e+20, "distance_to_the_next_conduction_band_of_its_spin_eV": 0.14, "hole_mass_mₑ": 14, "hole_masses_by_direction_mₑ": {"at 8° from [10−1]": 8.5, "at 26° from [110]": 11, "at 20° from [1−11]": "over 50"}, "hole_density_of_states_mass_mₑ": 11, "effective_density_of_valence_states_at_300_K_per_cm3": 8.8e+20, "distance_to_the_next_valence_band_of_its_spin_eV": 0.17}, "structure": {"cell": {"a": 5.249, "b": 6.021, "c": 9.331, "alpha": 92.78, "beta": 91.77, "gamma": 106.68}, "sites": [["K", "1a", 0, 0, 0], ["Cu", "1a", 0.77, 0.5224, 0.2976], ["Au", "1a", 0.4299, 0.5778, 0.6173], ["Br", "1a", 0.2074, 0.7179, 0.2328], ["Br", "1a", 0.4196, 0.2645, 0.4337], ["Br", "1a", 0.4611, 0.9012, 0.7914], ["Br", "1a", 0.6235, 0.3381, 0.0695], ["Br", "1a", 0.8284, 0.8015, 0.4996], ["Br", "1a", 1.0285, 0.3491, 0.7235]], "relaxed_in": "r²SCAN+rVV10", "starting_structure": "a calculated one from the Alexandria database"}, "ground_state": {"method": "r²SCAN+rVV10", "program": "dft", "energy_above_hull_meV_per_atom": 72, "magnetic_order": "antiferromagnetic", "kind_of_order_is_decided_in_this_method": false}, "notes_on_the_results": {"notes": ["Electrons: 2.73 mₑ at 18° from [10−1], 4.95 at 28° from [111] and 1900 at 22° from [1−11], with a harmonic mean of 5.28. Their density-of-states mass, with all bands and valleys, is 7.23 mₑ. At the edge's own wavevector, the next band of its spin lies 0.36 eV higher. Among the states within 0.1 eV of the edge, that vertical distance falls to about 0.14 eV.", "Holes: 8.51 mₑ at 8° from [10−1], 10.7 at 26° from [110] and 160 at 20° from [1−11], with a harmonic mean of 13.8. Their density-of-states mass, with all bands and valleys, is 10.7 mₑ. At the edge's own wavevector, the next band of its spin lies 0.36 eV lower. Among the states within 0.1 eV of the edge, that vertical distance falls to about 0.17 eV.", "The gap of these bands, 0.84 eV, is well under HSE06's, 1.86, but HSE06 can overstate the gaps of such compounds, so either may be the nearer.", "The magnetic cell is twice as large as the crystal's primitive cell. That folds the bands, so the next band can be the same one, brought from another wavevector.", "The remaining notes are on the crystal's structure and ground state.", "The crystal's relaxation moved far from the starting structure.", "Started from a learned potential's guess instead, DFT relaxes the crystal into another form, with space group P1 and 30.35 Å³ per atom, which is 21 meV per atom lower, and which the energy above the hull doesn't count.", "The magnetic order is undecided, since the lowest states are too close to rank with confidence.", "The gap depends on the order: in r²SCAN+rVV10 and on the same k-points, another state, with a net moment of 1.0 μB per formula unit, has a gap that is 0.10 eV narrower."], "on_the_method": {"known_error": "We have no test on magnets or on bands as narrow as its electrons' and holes', whose masses depend strongly on the functional, and whose real carriers often hop as small polarons."}}, "run_times": {"this_property": ["r²SCAN+rVV10 single point with band energies, 5 runs (18 atoms, 72 k-points, spin-polarised): from 49 s (bands at 1 k-point) to 3.8 min (bands at 320 k-points) on 16 vCPUs (Intel Xeon), summing to 13 min.", "BoltzTraP2, band interpolation and Boltzmann transport (18 atoms, 16 bands, 299 irreducible k-points): 4 s on 4 vCPUs (AMD EPYC).", "Together these used 3.4 vCPU-hours."]}}